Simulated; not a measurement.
{"formula": "In3GaBi4", "space_group": "P-43m", "property": "orbital make-up of the electronic states", "method": {"name": "r²SCAN+rVV10, with Löwdin's projections of the states", "program": "our DFT code", "known_error": "In our tests on 61 crystals, our DFT code and VASP agreed within 0.05 eV on a centre and 1 point on a share nine times in ten, but another choice of orbitals often changes a share by 10 to 60% of itself, and typically moves a centre by 0.1 eV, or by 0.3 for an early metal's d and 0.7 for a metal's p."}, "notes": ["Our DFT code projects the states on free atoms' orbitals, made orthogonal by Löwdin's method, and our own script averages over energy, so counts and shares are approximate.", "A shell's centre is the mean energy of the middle 80% of its filled states, over all its element's atoms, and its marks are the means around their 10% and 90% points. Its count includes its share of the bonds, so a formally empty shell has one too.", "Energies are from the Fermi level, and states are counted down to −17 eV. A shell may have gaps between its marks, so its centre is a mean and needn't be a level. Weight in a distant band can pull a mark far out, and the centre too.", "Densities of states are of both spins, and are converged to about 5%, except beside narrow peaks and in dips. Those at the Fermi level are averaged over about 0.1 eV, so beside a steep edge they take in its tail.", "The rest of the states lies in shells that aren't named, such as most elements' outer s, or in no orbital, as between the atoms.", "These states are calculated without spin–orbit coupling, which would split Bi 6p and In 5p."], "caution": "The crystal's structure or ground state is in some doubt; see the notes after the results.", "structure": {"cell": {"a": 6.372}, "sites": [["In", "3c", 0, 0.5, 0.5], ["Ga", "1b", 0.5, 0.5, 0.5], ["Bi", "4e", 0.2095, 0.2095, 0.2095]], "relaxed_in": "r²SCAN+rVV10", "starting_structure": "a calculated one from the Alexandria database"}, "values": {"filled_shells": {"In 5s": {"electrons_per_atom": 1.2, "centre_eV": -5.36, "lower_mark_eV": -9.7, "upper_mark_eV": -2.4}, "In 5p": {"electrons_per_atom": 1.8, "centre_eV": null, "lower_mark_eV": null, "upper_mark_eV": -0.7}, "Ga 4s": {"electrons_per_atom": 1.4, "centre_eV": -5.41, "lower_mark_eV": -7.9, "upper_mark_eV": -1.3}, "Ga 4p": {"electrons_per_atom": 1.7, "centre_eV": null, "lower_mark_eV": null, "upper_mark_eV": -0.9}, "Bi 6s": {"electrons_per_atom": 1.7, "centre_eV": -10.56, "lower_mark_eV": -11.7, "upper_mark_eV": -5.4}, "Bi 6p": {"electrons_per_atom": 3.2, "centre_eV": -2.36, "lower_mark_eV": -5.7, "upper_mark_eV": -0.5}}, "states_at_the_fermi_level_per_eV_per_atom": 0.55, "mean_states_per_eV_per_atom_in_ranges_from_the_fermi_level": {"−1.5 to 0 eV": 0.56, "−0.3 to 0 eV": 0.52, "0 to 0.3 eV": 0.4, "0 to 1.5 eV": 0.24}, "shares_at_the_fermi_level_percent": {"Bi 6p": 62, "In 5p": 18, "Ga 4s": 6, "Ga 4p": 5, "Bi 6s": 4, "In 5s": 2, "the rest": 2}, "states_at_the_fermi_level_per_eV_per_atom_of_its_element": {"In 5s": 0.033, "In 5p": 0.27, "Ga 4s": 0.26, "Ga 4p": 0.23, "Bi 6s": 0.045, "Bi 6p": 0.69}}, "ground_state": {"method": "r²SCAN+rVV10", "program": "our DFT code", "energy_above_hull_meV_per_atom": 85, "magnetic_order": "none"}, "notes_on_the_results": {"notes": ["Part of In 5p lies far down, among the s bands, which pull its lower mark down to −11.0 eV, and can pull its centre too, which comes out at −3.66 eV, so neither is given as a value.", "Part of Ga 4p lies far down, among the s bands, which pull its lower mark down to −10.1 eV, and can pull its centre too, which comes out at −3.59 eV, so neither is given as a value.", "Within 1.5 eV of the Fermi level the density of states, per eV and atom and averaged over about 0.1 eV, is highest (0.72) at −1.45 eV. Within 1.5 eV of the Fermi level it is lowest (0.14) at +0.80 eV.", "The remaining notes are on the crystal's structure and ground state.", "Spin–orbit coupling takes the ground state's density of states at the Fermi level from 0.55 to 0.31 per eV per atom. So large a change may come from a sharp peak, and is then unreliable."]}, "run_times": {"this_property": ["Our DFT code, r²SCAN+rVV10 single point with density of states (8 atoms, 6×6×6 k-mesh, 11×11×11 k-mesh for the density of states): 22 s on 16 vCPUs (AMD EPYC)."]}}